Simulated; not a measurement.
{"formula": "Ba(IO3)2·H2O", "space_group": "C2/c", "property": "the elastic constants, and the bulk, shear and Young's moduli", "method": {"name": "small strains, starting from the crystal as relaxed in revPBE", "program": "our DFT code", "run_in": "revPBE", "as_run": ["Our DFT code strained the relaxed crystal, in revPBE."], "by_quantity": ["elastic constant C₁₁, elastic constant C₁₂, elastic constant C₁₃, elastic constant C₃₃, elastic constant C₄₄, elastic constant C₆₆: revPBE; from a calculation that gave no moduli"], "in_general": "The cell is strained slightly along each independent direction, its atoms are relaxed, and the elastic constants are read from the stresses, in the ground state's own method and magnetic order. The moduli are Hill's means for a dense polycrystal at 0 K. They say how a perfect crystal gives at first, and nothing of when it yields or breaks. Our DFT code, VASP or ABINIT gives the forces and stresses, and our own scripts fit the constants to them. Outside our DFT code they also relax the atoms, and they correct VASP's stress for its cutoff."}, "notes": ["Our DFT code strained the relaxed crystal, in revPBE."], "structure": {"cell": {"a": 14.582, "b": 8.474, "c": 9.346, "beta": 132.99}, "sites": [["Ba", "4e", 0, 0.1623, 0.25], ["H", "8f", 0.0288, 0.2313, 0.8583], ["I", "8f", 0.1813, 0.4836, 0.6922], ["O", "4e", 0, 0.8375, 0.25], ["O", "8f", 0.0808, 0.3384, 0.0845], ["O", "8f", 0.1619, 0.0692, 0.638], ["O", "8f", 0.1711, 0.4199, 0.4942]], "relaxed_in": "revPBE", "starting_structure": "a measured one from the Crystallography Open Database"}, "values": {"bulk_modulus_in_GPa": null, "shear_modulus_in_GPa": null, "Young's_modulus_in_GPa": null}, "notes_on_the_results": {"notes": ["Elastic constants in GPa (atoms relaxed under strains of about 1%, x along a and y in the plane of a and b): C₁₁ = 8.8, C₁₂ = 5.3, C₁₃ = 9.9, C₂₂ = 30.4, C₂₃ = 18.4, C₃₃ = 56.5, C₄₄ = 14.9, C₅₅ = 6.2, C₆₆ = −6.5, C₁₅ = −3.3, C₂₅ = −1.7, C₃₅ = 1.7, C₄₆ = 0.6.", "The crystal is mechanically unstable, and has no moduli: the strain ε₆ lowers its energy."], "on_the_method": {"caveats": ["The crystal is mechanically unstable, and has no moduli: the strain ε₆ lowers its energy."]}}, "run_times": {"this_calculation": ["Our DFT code, revPBE relaxation in a fixed cell for the elastic constants, 9 runs (24 atoms, 45 k-points): from 9 s (4 steps) to 40 s (8 steps) on 16 vCPUs, summing to 3.5 min."]}}